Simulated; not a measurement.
{"material": "amorphous SiO₂/largely crystalline HfO₂ with an oxide layer of 75% Ga and 25% Te", "family": "dipole layers between amorphous silica and largely crystalline hafnia", "design": {"dopant": "Te", "codopant": "Ga", "share": 75}, "added_cations_1e14_per_cm2": {"Ga": 5.44, "Te": 1.81}, "method": "Learned potentials made this structure. NEP89 quenched the two films, and PET-MAD relaxed them, and then, with every mass set to 25 u, melted the middle of the stack at 5000 K, held it at 3200 K for 4.5 ps, cooled it to 1400 K in 9 ps and then to 100 K, and relaxed it. r²SCAN at 500 eV (PAW, Γ point, dipole correction) then relaxed it for up to 12 steps, towards 0.12 eV/Å. Atoms tagged 0 stayed where the potentials put them, and those tagged 2 moved as one body. The undoped stacks' and crystalline oxides' values were calculated beforehand in the DFT code, with the same PAW files. A threshold shift is the vacuum step of a blank, which is the same stack with a layer of HfO₂, less this stack's.", "check_against_measurements": "This method missed its check: for six elements, differences between mean shifts were 0.32 V off, where 0.25 was allowed and predicting no change gives 0.44. That supports a large change's direction, and not its size. The other quantities are unchecked. No measured shift was compared for Ga. No measured shift was compared for Te.", "limits": "There is no silicon channel, gate metal or fixed charge, and the layer was put at the interface by hand. The potentials have no explicit long-range electrostatics. PET-MAD's energies favour large dipoles more than r²SCAN's do, so it probably exaggerates differences between layers. The slab's free faces can set its gap. The melt's height is fixed by an assumed volume for each oxide, which the added thickness mostly repeats.", "note": "This is one small glass. Its step scatters from glass to glass by 0.6 to 1.2 V, depending on the layer, so only the mean of many is a prediction. A state's shares are as the DFT code divides it among the atoms, and another division would give other shares.", "zero_of_the_shifts": "The blank only adds HfO₂ to HfO₂, which should shift nothing, yet its vacuum step lies 0.26 ± 0.05 V from that of the stack with no layer, for an unknown cause. So the zero of these shifts is unsure by about that much, and those from the blank were mostly more negative than the measured ones. This layer's mean shift is negative from the blank and positive from the stack with no layer, so the calculation doesn't show which way it moves a threshold.", "threshold_shift_of_all_cells_V": {"mean": -0.071, "standard_error": 0.067, "cells": 128, "mean_from_the_stack_with_no_layer": 0.193}, "r2SCAN": {"vacuum_step_hafnia_less_silica_eV": -1.263, "slab_gap_eV": 3.357, "highest_filled_state_shares": {"O": 0.94, "Si": 0.01, "Hf": 0.01, "Te": 0.0, "Ga": 0.04}, "lowest_empty_state_shares": {"O": 0.45, "Si": 0.0, "Hf": 0.1, "Te": 0.44, "Ga": 0.01}, "threshold_shift_V": 0.347, "largest_force_left_eV_per_angstrom": 0.09, "dopants": {"Ga": {"effective_coordination_number": 3.79, "oxygen_bond_angstrom": 1.845, "share_of_its_oxygens_on_Si": 0.39, "share_of_its_oxygens_on_Hf": 0.44}, "Te": {"effective_coordination_number": 3.01, "oxygen_bond_angstrom": 1.9, "share_of_its_oxygens_on_Si": 0.17, "share_of_its_oxygens_on_Hf": 0.67}}, "Si_O_Si_bridges": 42, "oxygens_on_one_Si": 12, "O_O_bonds": 0}, "structure_from_the_learned_potentials": {"cell_angstrom": [10.5, 10.5, 30.0], "elements": "O O O O O O O O O O Si O O Si O Si O Si Si Si O O Si O Si Si O O O O O O O O O Si Si Si Si O O O O Si Si Si Si O O O O O O Si O Si Si Si O Si Si O O O Si O O O O O O O O O Hf O O Hf O O O O Hf Hf O Hf Hf O O O O O O O Hf Hf Hf O O O Hf O O O O Hf O O O O O Hf Hf O O O O Hf O O O Hf Hf O O Hf Hf O O O Hf O Hf O O Hf Hf O Hf O Hf O O O Te O O Ga O Ga Ga O O O O Te O Ga Ga O O O O O Ga", "tags": "111111010110011001101100110001111110100000001100101011010100010101000000212212122222111121121111122112211112221212222211212122112222211111212211111111111111111111111", "positions_angstrom": [[1.756, 5.602, 12.142], [2.882, 8.066, 12.616], [9.145, 9.99, 11.045], [1.096, 0.559, 10.642], [9.87, 5.006, 11.4], [0.26, 7.008, 15.178], [4.453, 9.65, 7.222], [8.137, 5.854, 15.279], [8.537, 1.467, 6.774], [8.207, 6.945, 11.103], [3.113, 6.481, 12.355], [7.376, 3.233, 5.461], [0.946, 4.693, 7.463], [3.66, 1.933, 13.003], [5.476, 9.674, 13.383], [6.876, 3.673, 9.384], [5.668, 2.308, 6.986], [3.704, 4.617, 14.692], [1.634, 2.092, 10.77], [7.638, 4.477, 6.502], [7.518, 4.619, 10.47], [6.976, 2.116, 9.843], [7.037, 1.801, 6.246], [3.736, 7.984, 9.281], [2.901, 6.652, 20.059], [10.306, 10.274, 9.994], [4.227, 7.091, 6.875], [0.634, 2.072, 7.054], [2.06, 8.692, 7.356], [7.91, 8.585, 12.915], [3.753, 5.886, 13.719], [4.014, 6.14, 11.039], [10.185, 9.95, 13.383], [0.821, 2.967, 11.881], [6.35, 6.52, 13.266], [10.15, 5.696, 7.486], [7.038, 7.441, 12.152], [1.544, 3.213, 7.792], [5.978, 0.838, 9.633], [6.539, 0.26, 5.869], [0.088, 8.867, 9.188], [5.784, 6.479, 8.851], [7.687, 3.846, 8.0], [4.573, 2.698, 8.112], [6.105, 0.413, 12.613], [4.882, 7.124, 10.074], [0.469, 8.68, 7.606], [9.09, 5.178, 6.361], [5.875, 7.906, 11.081], [5.279, 3.87, 9.026], [5.852, 0.12, 11.038], [10.352, 9.984, 6.83], [3.105, 2.001, 11.479], [8.763, 9.91, 12.607], [9.738, 0.863, 8.961], [0.579, 4.533, 12.288], [5.798, 6.813, 7.244], [8.788, 5.632, 10.425], [4.536, 1.378, 9.068], [9.944, 0.983, 7.36], [3.575, 8.362, 7.692], [3.754, 8.887, 15.452], [6.461, 5.6, 6.415], [2.949, 0.647, 13.818], [6.073, 9.755, 7.085], [5.265, 1.761, 12.991], [9.519, 5.755, 8.98], [6.605, 8.215, 6.933], [3.15, 3.108, 7.451], [6.627, 10.364, 8.501], [1.504, 2.949, 9.38], [10.481, 7.232, 7.089], [4.588, 1.314, 22.722], [4.225, 7.044, 19.189], [1.086, 8.036, 24.111], [1.083, 9.29, 22.528], [1.371, 6.902, 19.596], [6.335, 5.451, 23.011], [1.138, 9.802, 15.909], [1.088, 6.564, 22.724], [6.334, 4.076, 24.481], [8.082, 9.292, 22.529], [9.835, 5.453, 23.011], [4.588, 2.784, 24.113], [3.143, 5.245, 20.772], [2.694, 1.133, 19.16], [10.069, 2.896, 17.712], [9.7, 5.102, 20.808], [8.085, 6.567, 22.721], [4.735, 1.904, 18.819], [6.454, 2.678, 20.563], [1.089, 4.038, 22.531], [9.057, 9.007, 15.74], [6.323, 10.438, 20.691], [6.121, 6.331, 18.618], [1.018, 8.964, 20.513], [2.854, 9.09, 17.106], [2.837, 1.636, 24.539], [2.835, 4.077, 24.49], [1.119, 9.762, 18.611], [7.93, 4.172, 20.442], [9.831, 1.638, 24.539], [2.837, 6.888, 24.539], [6.228, 5.253, 20.818], [4.022, 9.724, 18.724], [9.818, 9.805, 17.458], [2.623, 10.426, 20.823], [6.335, 9.328, 24.487], [8.086, 1.319, 22.713], [4.586, 6.566, 22.72], [9.678, 7.858, 20.386], [9.833, 0.202, 23.012], [4.573, 3.648, 20.472], [6.334, 6.885, 24.538], [9.835, 6.887, 24.537], [4.592, 9.291, 22.526], [4.583, 4.039, 22.53], [2.835, 0.202, 23.011], [8.158, 10.238, 18.722], [3.023, 0.852, 16.974], [1.085, 1.314, 22.728], [4.71, 8.926, 20.363], [4.587, 8.036, 24.111], [9.881, 10.309, 20.908], [2.836, 9.329, 24.48], [8.086, 2.786, 24.107], [6.916, 1.388, 19.099], [9.616, 1.126, 16.949], [8.086, 4.044, 22.525], [6.34, 1.635, 24.536], [8.085, 8.036, 24.112], [9.834, 4.079, 24.483], [6.338, 0.199, 23.011], [2.943, 7.967, 21.032], [0.929, 2.371, 15.395], [9.986, 6.208, 19.12], [8.173, 9.167, 20.459], [6.624, 2.251, 17.204], [1.086, 2.787, 24.116], [5.23, 4.523, 15.333], [2.836, 5.449, 23.016], [9.83, 9.329, 24.484], [6.524, 7.982, 19.858], [0.235, 5.017, 17.617], [4.896, 2.974, 17.132], [7.994, 5.471, 18.836], [9.398, 7.648, 17.808], [6.377, 6.073, 15.064], [8.587, 2.666, 19.138], [2.025, 0.93, 15.461], [1.353, 5.957, 16.358], [0.094, 4.41, 13.847], [3.337, 3.256, 13.864], [2.16, 7.316, 17.207], [5.105, 4.421, 18.449], [9.816, 2.768, 14.465], [2.618, 4.755, 15.859], [9.008, 7.131, 16.057], [3.788, 9.213, 13.709], [7.699, 0.626, 12.93], [3.04, 2.532, 20.529], [9.102, 3.52, 15.966], [6.052, 6.823, 16.782], [1.172, 2.242, 18.559], [0.126, 8.8, 14.694]]}, "structure_after_r2SCAN": {"cell_angstrom": [10.5, 10.5, 30.0], "elements": "O O O O O O O O O O Si O O Si O Si O Si Si Si O O Si O Si Si O O O O O O O O O Si Si Si Si O O O O Si Si Si Si O O O O O O Si O Si Si Si O Si Si O O O Si O O O O O O O O O Hf O O Hf O O O O Hf Hf O Hf Hf O O O O O O O Hf Hf Hf O O O Hf O O O O Hf O O O O O Hf Hf O O O O Hf O O O Hf Hf O O Hf Hf O O O Hf O Hf O O Hf Hf O Hf O Hf O O O Te O O Ga O Ga Ga O O O O Te O Ga Ga O O O O O Ga", "tags": "111111010110011001101100110001111110100000001100101011010100010101000000212212122222111121121111122112211112221212222211212122112222211111212211111111111111111111111", "positions_angstrom": [[1.747, 5.547, 12.124], [2.872, 7.998, 12.606], [9.158, 9.981, 11.054], [1.11, 0.536, 10.62], [9.866, 4.943, 11.394], [0.248, 6.883, 15.18], [4.453, 9.65, 7.222], [8.136, 5.689, 15.245], [8.537, 1.467, 6.774], [8.232, 6.926, 11.11], [3.108, 6.418, 12.344], [7.376, 3.233, 5.461], [0.946, 4.693, 7.463], [3.661, 1.864, 12.982], [5.491, 9.617, 13.375], [6.876, 3.673, 9.384], [5.668, 2.308, 6.986], [3.697, 4.533, 14.67], [1.65, 2.065, 10.754], [7.638, 4.477, 6.502], [7.512, 4.623, 10.468], [6.973, 2.117, 9.848], [7.037, 1.801, 6.246], [3.736, 7.984, 9.281], [2.858, 6.452, 20.025], [10.305, 10.268, 9.99], [4.227, 7.091, 6.875], [0.634, 2.072, 7.054], [2.06, 8.692, 7.356], [7.911, 8.539, 12.915], [3.743, 5.812, 13.706], [4.01, 6.102, 11.023], [10.179, 9.875, 13.402], [0.833, 2.916, 11.876], [6.365, 6.461, 13.259], [10.15, 5.696, 7.486], [7.043, 7.394, 12.151], [1.544, 3.213, 7.792], [5.978, 0.838, 9.633], [6.539, 0.26, 5.869], [0.088, 8.867, 9.188], [5.784, 6.479, 8.851], [7.687, 3.846, 8.0], [4.573, 2.698, 8.112], [6.113, 0.361, 12.608], [4.873, 7.106, 10.072], [0.469, 8.68, 7.606], [9.09, 5.178, 6.361], [5.875, 7.865, 11.087], [5.279, 3.87, 9.026], [5.865, 0.092, 11.028], [10.352, 9.984, 6.83], [3.124, 1.952, 11.453], [8.767, 9.859, 12.61], [9.738, 0.863, 8.961], [0.576, 4.475, 12.287], [5.798, 6.813, 7.244], [8.8, 5.611, 10.426], [4.536, 1.378, 9.068], [9.944, 0.983, 7.36], [3.575, 8.362, 7.692], [3.752, 8.8, 15.416], [6.461, 5.6, 6.415], [2.964, 0.562, 13.783], [6.073, 9.755, 7.085], [5.27, 1.705, 12.991], [9.519, 5.755, 8.98], [6.605, 8.215, 6.933], [3.15, 3.108, 7.451], [6.627, 10.364, 8.501], [1.504, 2.949, 9.38], [10.481, 7.232, 7.089], [4.537, 1.081, 22.693], [4.201, 6.846, 19.184], [1.035, 7.802, 24.082], [1.032, 9.056, 22.499], [1.325, 6.712, 19.573], [6.283, 5.218, 22.982], [1.129, 9.66, 15.882], [1.037, 6.331, 22.695], [6.283, 3.843, 24.452], [8.031, 9.058, 22.5], [9.784, 5.22, 22.982], [4.536, 2.551, 24.084], [3.101, 5.037, 20.725], [2.648, 0.948, 19.143], [10.042, 2.735, 17.722], [9.651, 4.903, 20.778], [8.034, 6.334, 22.692], [4.683, 1.734, 18.752], [6.398, 2.472, 20.521], [1.037, 3.805, 22.502], [9.033, 8.867, 15.718], [6.283, 10.231, 20.673], [6.098, 6.142, 18.601], [0.983, 8.76, 20.482], [2.845, 8.948, 17.073], [2.786, 1.403, 24.51], [2.784, 3.844, 24.461], [1.087, 9.597, 18.585], [7.893, 3.96, 20.419], [9.78, 1.405, 24.51], [2.786, 6.655, 24.51], [6.188, 5.037, 20.788], [3.998, 9.557, 18.706], [9.784, 9.657, 17.438], [2.578, 10.208, 20.795], [6.284, 9.095, 24.458], [8.035, 1.086, 22.684], [4.534, 6.333, 22.691], [9.628, 7.661, 20.362], [9.782, -0.032, 22.983], [4.531, 3.452, 20.435], [6.283, 6.652, 24.509], [9.784, 6.654, 24.508], [4.54, 9.058, 22.497], [4.531, 3.806, 22.501], [2.784, -0.031, 22.982], [8.125, 10.059, 18.691], [2.982, 0.712, 16.953], [1.033, 1.081, 22.699], [4.664, 8.724, 20.337], [4.536, 7.802, 24.082], [9.84, 10.104, 20.873], [2.785, 9.096, 24.451], [8.034, 2.552, 24.078], [6.869, 1.196, 19.062], [9.622, 0.983, 16.927], [8.034, 3.81, 22.496], [6.289, 1.402, 24.507], [8.033, 7.803, 24.083], [9.783, 3.846, 24.454], [6.287, -0.034, 22.982], [2.902, 7.753, 21.012], [0.927, 2.228, 15.316], [9.93, 6.03, 19.099], [8.136, 8.974, 20.431], [6.601, 2.092, 17.185], [1.034, 2.554, 24.087], [5.224, 4.413, 15.292], [2.785, 5.216, 22.987], [9.779, 9.096, 24.455], [6.497, 7.782, 19.825], [0.237, 4.856, 17.616], [4.875, 2.796, 17.087], [7.957, 5.256, 18.812], [9.366, 7.483, 17.789], [6.378, 5.94, 15.04], [8.547, 2.454, 19.126], [2.01, 0.785, 15.424], [1.335, 5.821, 16.358], [0.102, 4.332, 13.848], [3.319, 3.184, 13.83], [2.18, 7.166, 17.189], [5.054, 4.236, 18.401], [9.826, 2.689, 14.44], [2.614, 4.644, 15.84], [8.982, 6.985, 16.029], [3.803, 9.144, 13.679], [7.704, 0.577, 12.933], [3.03, 2.3, 20.536], [9.142, 3.396, 15.963], [6.078, 6.664, 16.774], [1.148, 2.09, 18.551], [0.102, 8.672, 14.676]]}, "run_times": ["melt and quench of 2 cells with the learned potential PET-MAD, 64 runs (165 atoms): 2,039 to 6,008 s each on 4 vCPUs (AMD EPYC, Intel Xeon).", "r²SCAN relaxation, 128 runs (165 atoms): 120 to 684 s each on 16 vCPUs (AMD EPYC, Intel Xeon).", "HSE06 single point, 4 runs (165 atoms): 611 to 783 s each on 16 vCPUs (AMD EPYC)."]}